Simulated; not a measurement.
{"formula": "CaCuP2O7", "space_group": "P2_1/c", "property": "the electronic and static permittivities, Born charges and optical vibrations at Γ", "method": {"name": "the dielectric response, starting from the crystal as relaxed in BLYP", "program": "our DFT code", "run_in": "BLYP", "as_run": ["Our DFT code calculated the response to a field and the vibrations at Γ by perturbation theory in BLYP, for the relaxed crystal, in its magnetic order."], "by_quantity": ["birefringence: BLYP, of the electrons alone, at long wavelengths; in size", "refractive index: BLYP, of the electrons alone, at long wavelengths"], "in_general": "Perturbation theory gives the electronic permittivity and, except in most magnets, the Born charges. Where it can't take the ground state's functional, another stands in. Harmonic vibrations give the ions' part. Against measurements, r²SCAN's electronic permittivity was typically 5% off (HSE06's 2%), at worst 31% high or 66% low, and the top frequency 3%. Across 120 crystals, r²SCAN's static permittivity was typically 4% off below 20, and 21% above. Our DFT code gives the electrons' response and force constants. A repeat uses VASP. Our own scripts take slopes where runs give only forces or Berry phases, impose symmetry and sum rules, find the modes, and apply Gonze and Lee's formulas.", "caveats": ["In our tests r²SCAN's ε∞ was 7% above measurement in GaAs, but 29% in Cu₂O, whose band edge has d states."]}, "notes": ["Our DFT code calculated the response to a field and the vibrations at Γ by perturbation theory in BLYP, for the relaxed crystal, in its magnetic order."], "caution": "Some of these results are doubtful; see the notes after them.", "values": {"electronic_permittivity": 3.52, "static_permittivity": 9.3, "refractive_index": 1.877, "birefringence": 0.207, "lowest_optical_vibration_at_Γ_in_cm⁻¹": 63, "highest_vibration_at_Γ_without_the_longitudinal_shift_in_cm⁻¹": 1120, "highest_vibration_at_Γ_with_the_longitudinal_shift_in_cm⁻¹": 1136}, "structure": {"cell": {"a": 5.359, "b": 8.231, "c": 13.623, "beta": 110.61}, "sites": [["Ca", "4e", 0.0207, 0.1881, 0.2319], ["Cu", "4e", 0.3185, 0.6407, 0.6094], ["P", "4e", 0.3225, 0.2049, 0.0171], ["P", "4e", 0.417, 0.0263, 0.6692], ["O", "4e", 0.1134, 0.1991, 0.9077], ["O", "4e", 0.1885, 0.0399, 0.7117], ["O", "4e", 0.2469, 0.1024, 0.0986], ["O", "4e", 0.3173, 0.1056, 0.5537], ["O", "4e", 0.3278, 0.6189, 0.7629], ["O", "4e", 0.3861, 0.6682, 0.4741], ["O", "4e", 0.5018, 0.6486, 0.1577]], "relaxed_in": "BLYP", "starting_structure": "a measured one from the Crystallography Open Database"}, "notes_on_the_results": {"notes": ["Electronic permittivity ε∞, with the ions held: 3.78 along b, and from 3.02 to 3.76 in the plane of a and c, with a mean of 3.52. Well below the gap and above the vibrations, the mean gives a refractive index of 1.877, and the birefringence is 0.207. In BLYP, whose gaps are usually too narrow, the least direct gap is only 0.87 eV, so the index and the figures that follow from it may be too large. In our tests r²SCAN's ε∞ was 7% above measurement in GaAs, but 29% in Cu₂O, whose band edge has d states.", "Born charges in e, as means over directions, with their range over an element's sites: Ca +2.61, Cu +2.00, P +3.62 to +3.77, O −1.93 to −1.55.", "Static permittivity, with the ions free and the cell held: 9.73 along b, and from 8.46 to 9.74 in the plane of a and c, with a mean of 9.31. Of the 5.79 that the ions add to the mean, 0.85 comes from the vibration at 166 cm⁻¹ (kinetic energy 34% O, 31% Ca and 26% Cu). The lowest vibration that adds 0.1 or more is at 114 cm⁻¹ (50% Ca, 34% O and 12% Cu), and adds 0.42. The polar vibrations' mean frequency, weighted by what each adds and taken over inverse squares, is 183 cm⁻¹. That leaves out those under 114 cm⁻¹, which together add only 0.07.", "Optical vibrations at Γ, without the longitudinal shift, run from 63 to 1120 cm⁻¹, and number 129. The lowest one's kinetic energy is 38% O, 24% Ca, 23% Cu and 15% P, and the highest one's 57% O and 43% P. With the field that a long polar wave brings, the highest frequency in any direction is 1136 cm⁻¹."], "on_the_method": {"caveats": ["In BLYP, whose gaps are usually too narrow, the least direct gap is only 0.87 eV, so the index and the figures that follow from it may be too large."]}}, "run_times": {"this_calculation": ["Our DFT code, BLYP DFPT Γ-point phonons, permittivity and Born charges with their ground state (44 atoms, 40 k-points, 160-point k-mesh for the field's response in a reduced basis, spin-polarised): 55 min on 32 vCPUs (AMD EPYC)."]}}